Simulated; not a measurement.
{"formula": "Ag3NbF8", "space_group": "C222", "property": "refractive index and optical absorption", "method": {"name": "r²SCAN+rVV10 by independent particles, moved to HSE06's gap, without excitons, local fields, phonons or spin–orbit coupling", "program": "dft", "known_error": "In our tests on 54 crystals with direct gaps over 1.2 eV, it missed the refractive index measured below the gap by 3% on average, while Abbe numbers were about a quarter too high, and absorption near the edge was often only half the measured."}, "notes": ["The onsets share the error of HSE06's gap. In our tests on nine compounds of Cu with an early transition metal, HSE06 was usually too wide, by 0.3 eV on average, and in two such oxides of Ag it was within 0.25.", "Coordinates of k are in the reciprocal axes of the conventional cell.", "The remaining notes are on the crystal's structure and ground state.", "r²SCAN+rVV10 puts Cu's and Ag's filled d levels too high, so such a compound's gap is typically 1 to 2 eV too narrow, and can close."], "caution": "Some of these results are doubtful; see the notes after them.", "values": {"refractive_index_at_long_wavelengths": 1.59, "electronic_permittivity": 2.54, "refractive_index_at_589_nm": 1.63, "refractive_index_at_589_nm_by_polarisation": {"along a": 1.59, "along b": 1.61, "along c": 1.69}, "birefringence_at_long_wavelengths": 0.074, "birefringence_at_589_nm": 0.103, "abbe_number": 18, "onset_of_direct_absorption_at_1_per_μm_eV": 3.09, "onset_above_band_gap_eV": 0.09, "onset_of_direct_absorption_at_10_per_μm_eV": 3.47, "direct_absorption_at_589_nm_per_μm": 0, "efficiency_of_an_ideal_solar_cell_0.5_μm_thick_by_direct_absorption_percent": 3.3}, "structure": {"cell": {"a": 5.571, "b": 10.336, "c": 7.751}, "sites": [["Ag", "2a", 0, 0, 0], ["Ag", "4k", 0.25, 0.25, 0.7786], ["Nb", "2d", 0, 0, 0.5], ["F", "4g", 0, 0.2019, 0], ["F", "4h", 0, 0.1861, 0.5], ["F", "8l", 0.2392, 0.0131, 0.6741]], "relaxed_in": "r²SCAN+rVV10", "starting_structure": "a calculated one from the Alexandria database"}, "ground_state": {"method": "r²SCAN+rVV10", "program": "dft", "energy_above_hull_meV_per_atom": 144, "magnetic_order": "none"}, "notes_on_the_results": {"notes": ["Every transition is moved up by 1.26 eV, which makes the least direct gap 3.05 eV, as in HSE06. The band gap in HSE06 is 3.01 eV, and without phonons nothing is absorbed between the two.", "The transition across r²SCAN+rVV10's least direct gap, at the zone-boundary point k = (0, 1, 0), is weak: its Kane energy 2|p|²/m is 0.03 eV, as a mean over polarisations (0.00 along a, 0.10 along b and 0.00 along c). No transition at that point up to 3.0 eV higher has a mean Kane energy of 1 eV.", "Some polarisation reaches 1 per μm at 3.05 eV, and at 3.22 eV all of them do, a spread of 0.16 eV. By axis, it is first reached at 3.18 eV along a, 3.05 eV along b and 3.21 eV along c.", "Up to 10 eV, the mean ε₂, smoothed by 0.1 eV, has 5 peaks, of which the lowest in energy and the most prominent are 1.1 at 3.5 eV, 0.55 at 4.6 eV, 4.6 at 8.4 eV and 3.4 at 8.8 eV.", "Sunlight (AM1.5G) offers 1.8 mA/cm² above the band gap of 3.01 eV, of which a film 500 nm thick on a mirror, with no reflection at its front, absorbs 1.3. With only the radiative loss of a perfect absorber with that gap, a film's efficiency would be 3.3%.", "Spin–orbit coupling, which is left out, narrows the band gap by 0.06 eV, and may move the onsets by as much.", "The remaining notes are on the crystal's structure and ground state.", "Started from a learned potential's guess instead, DFT relaxes the crystal into another form, with space group C222 and 16.50 Å³ per atom, which is 9 meV per atom lower, and which the energy above the hull doesn't count."]}, "run_times": {"this_property": ["HSE06 single point with band energies (12 atoms, 48 k-points, bands at 3 k-points): 23 s on 16 vCPUs (AMD EPYC).", "r²SCAN+rVV10 single point with independent-particle optics (12 atoms, 90 k-points, 113 bands, k·p interpolation between the k-points): 58 s on 4 vCPUs (AMD EPYC).", "r²SCAN+rVV10 single point with independent-particle optics (12 atoms, 90 k-points, 1 k-point for the optics, 25 empty bands): 31 s on 4 vCPUs (AMD EPYC).", "Together these used 12 vCPU-minutes."]}}